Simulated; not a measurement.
{"material": "amorphous SiO₂/largely crystalline HfO₂ with an oxide layer of 75% Th and 25% Ge", "family": "dipole layers between amorphous silica and largely crystalline hafnia", "design": {"dopant": "Ge", "codopant": "Th", "share": 75}, "added_cations_1e14_per_cm2": {"Ge": 1.81, "Th": 5.44}, "method": "Learned potentials made this structure. NEP89 quenched the two films, and PET-MAD relaxed them, and then, with every mass set to 25 u, melted the middle of the stack at 5000 K, held it at 3200 K for 4.5 ps, cooled it to 1400 K in 9 ps and then to 100 K, and relaxed it. r²SCAN at 500 eV (PAW, Γ point, dipole correction) then relaxed it for up to 12 steps, towards 0.12 eV/Å. Atoms tagged 0 stayed where the potentials put them, and those tagged 2 moved as one body. The undoped stacks' and crystalline oxides' values were calculated beforehand in the DFT code, with the same PAW files. A threshold shift is the vacuum step of a blank, which is the same stack with a layer of HfO₂, less this stack's.", "check_against_measurements": "This method missed its check: for six elements, differences between mean shifts were 0.32 V off, where 0.25 was allowed and predicting no change gives 0.44. That supports a large change's direction, and not its size. The other quantities are unchecked. No measured shift was compared for Ge. No measured shift was compared for Th.", "limits": "There is no silicon channel, gate metal or fixed charge, and the layer was put at the interface by hand. The potentials have no explicit long-range electrostatics. PET-MAD's energies favour large dipoles more than r²SCAN's do, so it probably exaggerates differences between layers. The slab's free faces can set its gap. The melt's height is fixed by an assumed volume for each oxide, which the added thickness mostly repeats.", "note": "This is one small glass. Its step scatters from glass to glass by 0.6 to 1.2 V, depending on the layer, so only the mean of many is a prediction. A state's shares are as the DFT code divides it among the atoms, and another division would give other shares.", "zero_of_the_shifts": "The blank only adds HfO₂ to HfO₂, which should shift nothing, yet its vacuum step lies 0.26 ± 0.05 V from that of the stack with no layer, for an unknown cause. So the zero of these shifts is unsure by about that much, and those from the blank were mostly more negative than the measured ones.", "threshold_shift_of_all_cells_V": {"mean": -0.305, "standard_error": 0.062, "cells": 126, "mean_from_the_stack_with_no_layer": -0.036}, "r2SCAN": {"vacuum_step_hafnia_less_silica_eV": -0.573, "slab_gap_eV": 4.081, "highest_filled_state_shares": {"O": 0.95, "Si": 0.0, "Hf": 0.05, "Th": 0.0, "Ge": 0.0}, "lowest_empty_state_shares": {"O": 0.46, "Si": 0.04, "Hf": 0.01, "Th": 0.43, "Ge": 0.06}, "threshold_shift_V": -0.443, "largest_force_left_eV_per_angstrom": 0.113, "dopants": {"Ge": {"effective_coordination_number": 3.99, "oxygen_bond_angstrom": 1.749, "share_of_its_oxygens_on_Si": 0.62, "share_of_its_oxygens_on_Hf": 0.12}, "Th": {"effective_coordination_number": 5.21, "oxygen_bond_angstrom": 2.303, "share_of_its_oxygens_on_Si": 0.56, "share_of_its_oxygens_on_Hf": 0.32}}, "Si_O_Si_bridges": 38, "oxygens_on_one_Si": 20, "O_O_bonds": 0}, "structure_from_the_learned_potentials": {"cell_angstrom": [10.5, 10.5, 30.0], "elements": "O Si O O O Si Si Si Si O O Si O O O O Si O O O O O O Si O Si O O O O O Si O O O O Si O O Si O O Si O Si Si O O O Si Si Si Si O Si Si O Si O O O Si Si O O O O O O O O O O Hf O O O Hf Hf Hf O O O Hf O O O O Hf Hf Hf Hf O Hf Hf O O O O O Hf Hf O O O Hf Hf Hf O O O O O O O Hf O O O O O O O Hf O O Hf Hf Hf O O Hf O O O O Hf O O O O O O Hf Th O Th O O Th O O Th O O O O O Th O O O Th O Ge O Ge O", "tags": "100111011111110000011000110101110111101010111000010100011101000001110001222211122121211111112122112221212221222211121112211212122111221122112212111111111111111111111111", "positions_angstrom": [[5.387, 8.754, 9.659], [4.524, 10.298, 6.057], [1.972, 4.996, 6.603], [3.333, 10.425, 10.154], [1.343, 4.35, 14.803], [5.223, 2.383, 11.507], [3.104, 3.962, 7.173], [2.226, 3.166, 15.409], [4.95, 7.772, 13.125], [0.77, 8.221, 10.804], [4.276, 5.548, 16.364], [4.6, 7.112, 15.95], [8.522, 2.009, 11.831], [7.91, 4.58, 11.256], [4.598, 0.019, 7.695], [3.506, 0.895, 5.394], [0.924, 6.164, 7.068], [7.426, 4.479, 6.45], [9.435, 8.549, 8.767], [5.662, 2.888, 17.164], [7.329, 10.289, 12.379], [1.912, 10.171, 6.998], [0.801, 6.593, 8.637], [9.848, 1.529, 6.401], [1.783, 1.708, 14.783], [8.09, 4.626, 15.0], [3.828, 8.836, 5.833], [6.506, 4.346, 15.068], [4.62, 3.964, 6.506], [4.105, 1.514, 12.268], [4.717, 6.132, 10.057], [10.415, 7.519, 9.637], [3.237, 8.404, 8.351], [6.229, 1.148, 14.49], [9.497, 1.2, 15.756], [1.218, 1.373, 11.746], [7.622, 0.786, 11.137], [7.57, 10.186, 7.65], [5.055, 9.405, 13.464], [2.565, 8.672, 6.877], [3.243, 8.014, 15.638], [9.697, 3.078, 6.808], [7.79, 3.416, 12.343], [5.454, 7.86, 17.069], [5.811, 7.306, 10.298], [2.15, 1.126, 6.277], [9.974, 0.565, 7.714], [9.91, 5.659, 6.684], [6.497, 2.114, 7.037], [4.693, 4.632, 9.482], [7.138, 0.727, 6.467], [6.43, 10.248, 13.753], [8.919, 4.444, 7.156], [8.658, 4.427, 8.774], [4.135, 9.626, 8.98], [8.284, 5.492, 9.974], [5.994, 7.49, 11.906], [10.158, 0.382, 17.034], [6.092, 4.233, 8.652], [1.877, 3.244, 17.019], [2.488, 2.455, 7.172], [8.942, 10.105, 8.532], [6.124, 3.7, 7.109], [1.508, 7.546, 6.394], [8.492, 1.073, 5.622], [7.159, 6.642, 9.666], [8.562, 0.161, 10.016], [9.537, 6.397, 10.435], [3.309, 4.565, 8.638], [6.03, 0.002, 5.521], [0.724, 1.404, 5.544], [4.513, 3.508, 10.621], [3.665, 2.742, 22.788], [5.416, 3.858, 23.07], [0.169, 5.268, 22.588], [5.409, 5.229, 24.539], [5.441, 6.651, 20.723], [7.12, 0.224, 20.47], [7.25, 5.61, 20.465], [7.168, 1.275, 24.179], [7.166, 0.019, 22.597], [8.944, 1.416, 20.721], [1.914, 10.479, 24.551], [5.43, 2.908, 19.264], [7.163, 7.992, 22.78], [5.441, 1.41, 20.678], [1.704, 1.364, 20.327], [1.104, 10.264, 16.639], [2.0, 8.024, 19.417], [3.638, 0.273, 20.424], [0.284, 5.446, 20.425], [2.122, 2.942, 19.064], [3.654, 5.269, 22.588], [8.873, 2.87, 19.348], [8.919, 3.857, 23.073], [8.912, 5.232, 24.54], [0.104, 3.935, 18.914], [5.415, 4.142, 20.942], [8.921, 10.48, 24.549], [5.416, 10.48, 24.553], [5.413, 9.11, 23.08], [3.73, 5.534, 20.507], [3.662, 0.018, 22.596], [5.4, 9.389, 20.879], [0.168, 2.742, 22.79], [3.659, 6.52, 24.173], [1.916, 3.86, 23.076], [0.098, 0.105, 20.442], [0.167, 0.02, 22.592], [0.162, 7.994, 22.783], [5.419, 2.422, 24.599], [1.908, 7.672, 24.603], [8.996, 4.155, 20.956], [1.932, 6.685, 20.925], [5.381, 7.033, 14.493], [3.667, 1.273, 24.179], [7.241, 4.124, 19.106], [3.655, 6.89, 18.975], [9.307, 7.097, 17.231], [1.918, 2.422, 24.606], [5.414, 7.67, 24.601], [0.98, 6.366, 18.618], [0.21, 9.047, 19.113], [7.161, 6.523, 24.169], [0.523, 7.094, 14.861], [7.158, 5.268, 22.584], [5.351, 8.062, 19.134], [8.914, 9.11, 23.076], [0.168, 1.271, 24.18], [7.11, 6.991, 18.976], [1.915, 9.425, 20.985], [8.744, 8.206, 18.887], [7.17, 2.743, 22.786], [8.909, 7.672, 24.6], [8.986, 4.232, 16.282], [1.954, 4.09, 20.838], [1.912, 9.11, 23.076], [3.661, 7.993, 22.789], [2.39, 9.968, 13.116], [3.83, 3.148, 15.125], [1.912, 5.23, 24.55], [8.917, 2.423, 24.606], [8.785, 9.366, 20.82], [0.162, 6.524, 24.173], [6.866, 0.677, 16.665], [6.989, 9.526, 18.796], [10.422, 1.218, 13.588], [3.462, 7.386, 12.668], [6.224, 1.424, 10.607], [9.016, 8.109, 15.268], [3.762, 4.169, 18.988], [4.808, 0.129, 16.7], [1.354, 7.89, 12.93], [10.162, 1.246, 18.433], [9.156, 6.648, 20.291], [8.348, 6.145, 14.557], [8.598, 3.641, 13.724], [7.232, 9.433, 14.912], [0.388, 5.38, 16.664], [10.213, 9.542, 13.658], [3.55, 9.386, 18.978], [7.222, 1.621, 18.812], [3.09, 10.234, 15.594], [3.723, 1.676, 18.901], [5.077, 4.029, 15.985], [8.976, 9.719, 17.181], [2.745, 0.544, 11.716], [6.22, 3.121, 12.544]]}, "structure_after_r2SCAN": {"cell_angstrom": [10.5, 10.5, 30.0], "elements": "O Si O O O Si Si Si Si O O Si O O O O Si O O O O O O Si O Si O O O O O Si O O O O Si O O Si O O Si O Si Si O O O Si Si Si Si O Si Si O Si O O O Si Si O O O O O O O O O O Hf O O O Hf Hf Hf O O O Hf O O O O Hf Hf Hf Hf O Hf Hf O O O O O Hf Hf O O O Hf Hf Hf O O O O O O O Hf O O O O O O O Hf O O Hf Hf Hf O O Hf O O O O Hf O O O O O O Hf Th O Th O O Th O O Th O O O O O Th O O O Th O Ge O Ge O", "tags": "100111011111110000011000110101110111101010111000010100011101000001110001222211122121211111112122112221212221222211121112211212122111221122112212111111111111111111111111", "positions_angstrom": [[5.407, 8.773, 9.609], [4.524, 10.298, 6.057], [1.972, 4.996, 6.603], [3.373, 10.483, 10.11], [1.488, 4.471, 14.589], [5.276, 2.45, 11.508], [3.104, 3.962, 7.173], [2.398, 3.288, 15.161], [5.144, 7.848, 12.975], [0.831, 8.25, 10.757], [4.417, 5.684, 16.158], [4.795, 7.24, 15.765], [8.569, 2.129, 11.707], [7.886, 4.691, 11.234], [4.598, 0.019, 7.695], [3.506, 0.895, 5.394], [0.924, 6.164, 7.068], [7.426, 4.479, 6.45], [9.435, 8.549, 8.767], [5.833, 3.041, 16.944], [7.523, 10.333, 12.285], [1.912, 10.171, 6.998], [0.801, 6.593, 8.637], [9.848, 1.529, 6.401], [1.938, 1.835, 14.542], [8.288, 4.68, 14.914], [3.828, 8.836, 5.833], [6.685, 4.541, 14.908], [4.62, 3.964, 6.506], [4.168, 1.569, 12.262], [4.768, 6.163, 10.014], [10.437, 7.545, 9.635], [3.237, 8.404, 8.351], [6.423, 1.24, 14.309], [9.685, 1.299, 15.572], [1.303, 1.425, 11.627], [7.684, 0.883, 11.073], [7.57, 10.186, 7.65], [5.232, 9.486, 13.299], [2.565, 8.672, 6.877], [3.463, 8.155, 15.422], [9.697, 3.078, 6.808], [7.838, 3.501, 12.294], [5.684, 7.961, 16.868], [5.883, 7.328, 10.2], [2.15, 1.126, 6.277], [9.974, 0.565, 7.714], [9.91, 5.659, 6.684], [6.497, 2.114, 7.037], [4.7, 4.652, 9.478], [7.138, 0.727, 6.467], [6.603, 10.311, 13.639], [8.919, 4.444, 7.156], [8.658, 4.427, 8.774], [4.135, 9.626, 8.98], [8.298, 5.541, 9.93], [6.201, 7.532, 11.778], [10.387, 0.49, 16.838], [6.092, 4.233, 8.652], [2.118, 3.342, 16.781], [2.488, 2.455, 7.172], [8.942, 10.105, 8.532], [6.124, 3.7, 7.109], [1.508, 7.546, 6.394], [8.492, 1.073, 5.622], [7.196, 6.667, 9.498], [8.623, 0.239, 9.972], [9.545, 6.433, 10.42], [3.309, 4.565, 8.638], [6.03, 0.002, 5.521], [0.724, 1.404, 5.544], [4.522, 3.552, 10.633], [3.918, 2.933, 22.548], [5.668, 4.05, 22.829], [0.421, 5.46, 22.347], [5.661, 5.421, 24.298], [5.679, 6.834, 20.49], [7.363, 0.414, 20.242], [7.487, 5.782, 20.233], [7.421, 1.467, 23.939], [7.418, 0.21, 22.357], [9.194, 1.604, 20.474], [2.167, 10.671, 24.311], [5.666, 3.092, 19.047], [7.415, 8.184, 22.54], [5.69, 1.596, 20.456], [1.938, 1.545, 20.087], [1.31, 10.367, 16.411], [2.239, 8.195, 19.192], [3.88, 0.443, 20.189], [0.534, 5.621, 20.197], [2.368, 3.113, 18.835], [3.906, 5.461, 22.348], [9.114, 3.061, 19.096], [9.171, 4.049, 22.832], [9.164, 5.424, 24.299], [0.354, 4.101, 18.668], [5.666, 4.334, 20.704], [9.173, 10.671, 24.309], [5.668, 10.672, 24.312], [5.665, 9.302, 22.839], [3.967, 5.714, 20.272], [3.915, 0.209, 22.355], [5.645, 9.576, 20.645], [0.42, 2.934, 22.55], [3.911, 6.712, 23.933], [2.168, 4.051, 22.836], [0.346, 0.286, 20.209], [0.42, 0.211, 22.351], [0.414, 8.185, 22.543], [5.672, 2.614, 24.358], [2.16, 7.864, 24.362], [9.246, 4.331, 20.708], [2.166, 6.873, 20.706], [5.612, 7.121, 14.331], [3.919, 1.464, 23.939], [7.478, 4.308, 18.868], [3.89, 7.065, 18.753], [9.522, 7.208, 17.06], [2.171, 2.614, 24.366], [5.666, 7.861, 24.361], [1.232, 6.526, 18.397], [0.453, 9.213, 18.894], [7.413, 6.714, 23.928], [0.751, 7.228, 14.804], [7.411, 5.46, 22.343], [5.587, 8.233, 18.913], [9.166, 9.302, 22.835], [0.42, 1.463, 23.939], [7.355, 7.172, 18.767], [2.169, 9.611, 20.746], [8.983, 8.369, 18.698], [7.422, 2.935, 22.545], [9.161, 7.864, 24.36], [9.132, 4.229, 16.213], [2.198, 4.271, 20.601], [2.164, 9.302, 22.836], [3.914, 8.185, 22.549], [2.567, 9.999, 13.011], [4.004, 3.312, 14.855], [2.165, 5.422, 24.309], [9.169, 2.614, 24.366], [9.025, 9.549, 20.579], [0.414, 6.716, 23.932], [7.072, 0.813, 16.513], [7.21, 9.714, 18.56], [10.497, 1.306, 13.438], [3.672, 7.452, 12.496], [6.256, 1.476, 10.592], [9.213, 8.229, 15.107], [3.999, 4.347, 18.754], [5.029, 0.264, 16.521], [1.57, 7.928, 12.862], [10.405, 1.394, 18.2], [9.402, 6.822, 20.081], [8.711, 6.158, 14.46], [8.73, 3.666, 13.633], [7.383, 9.509, 14.806], [0.545, 5.493, 16.486], [10.378, 9.595, 13.527], [3.787, 9.562, 18.744], [7.457, 1.809, 18.592], [3.316, 10.397, 15.387], [3.965, 1.853, 18.695], [5.23, 4.174, 15.772], [9.208, 9.834, 16.985], [2.827, 0.616, 11.662], [6.277, 3.204, 12.519]]}, "run_times": ["melt and quench of 2 cells with the learned potential PET-MAD, 64 runs (168 atoms): 3,576 to 6,918 s each on 4 vCPUs (AMD EPYC, Intel Xeon).", "r²SCAN relaxation, 127 runs (168 atoms): 183 to 1,219 s each on 16 vCPUs (AMD EPYC, Intel Xeon).", "HSE06 single point, 4 runs (168 atoms): 518 to 1,259 s each on 16 vCPUs (AMD EPYC, Intel Xeon)."]}